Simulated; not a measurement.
{"formula": "Na2CdSnS4", "space_group": "I-4", "property": "relaxed structure and ground state", "method": {"name": "r²SCAN", "program": "VASP 6.6.1", "in_general": "The crystal is relaxed with density functional theory in VASP, a plane-wave PAW code, using r²SCAN, a meta-GGA functional, with spin. DFT starts from a learned potential's guess (PET-MAD or PET-OMat) where that lies near the starting structure, and from the starting structure too where the guess goes far. A few collinear magnetic orders are tried wherever a moment survives, and the relaxation keeps the starting symmetry unless such an order lowers it. All this is at 0 K, for perfectly ordered crystals, without zero-point energy, spin–orbit coupling, a Hubbard U or long-range dispersion forces. VASP gives the energies, forces and stresses, and our own optimiser moves the atoms and the cell, with the stress corrected for the finite cutoff."}, "values": {"volume_Å3_per_atom": 26.64, "density_g_per_cm3": 3.16, "formation_energy_eV_per_atom": -0.957, "cohesive_energy_eV_per_atom": 3.23, "band_gap_eV": 2.45, "least_direct_gap_eV": 2.45, "magnetic_order": "none"}, "structure": {"cell": {"a": 6.435, "c": 10.296}, "sites": [["Na", "2a", 0, 0, 0], ["Na", "2c", 0, 0.5, 0.25], ["Cd", "2b", 0, 0, 0.5], ["Sn", "2d", 0, 0.5, 0.75], ["S", "8g", 0.2116, 0.2647, 0.6262]], "relaxed_in": "r²SCAN", "starting_structure": "a calculated one from the Materials Project", "before_relaxation": {"space_group": "C2", "cell": {"a": 9.004, "b": 10.498, "c": 6.467, "beta": 133.8}, "sites": [["Na", "2a", 0, 0, 0], ["Na", "2b", 0, 0.2537, 0.5], ["Cd", "2a", 0, 0.4873, 0], ["Sn", "2b", 0, 0.7374, 0.5], ["S", "4c", 0.2115, 0.6117, 0.4719], ["S", "4c", 0.2296, 0.8597, 0.9403]]}}, "notes_on_the_results": {"notes": ["Relaxed Na₂CdSnS₄: space group I-4, 8 atoms in the primitive cell, 26.64 Å³ per atom, 3.16 g/cm³", "The crystal began in space group C2 with 8 atoms in the primitive cell, and ended within 0.03 Å of this higher symmetry.", "Neighbours: Na1 has 4 S at 2.72 Å [NaS₄ tetrahedron, angles 103 to 123°]. Na2 has 4 S at 2.82 Å [NaS₄ tetrahedron, angles 102 to 126°]. Cd has 4 S at 2.54 Å [CdS₄ tetrahedron, angles 105 to 118°]. Sn has 4 S at 2.40 Å [SnS₄ tetrahedron, angles 106 to 116°]. S has 1 Sn at 2.40 Å, 1 Cd at 2.54 Å and 2 Na at 2.72 and 2.82 Å.", "Formation energy: −0.957 eV per atom, from bcc Na (space group Im-3m), hcp Cd (space group P6_3/mmc), grey Sn (space group Fd-3m) and orthorhombic S₈ (space group Fddd).", "Magnetism: no moments survive from a start with parallel spins.", "Band gap (r²SCAN): 2.45 eV, direct, at Γ."]}, "run_times": {"this_calculation": ["VASP, r²SCAN single point (8 atoms, 3×3×3 k-mesh, spin-polarised, light settings): 2.7 min on 4 vCPUs (Intel Xeon).", "The learned potential PET-OMat, finite-difference Hessian to precondition DFT's relaxation, 3 runs (8 atoms): 9 to 11 s each on 4 vCPUs (AMD EPYC), summing to 30 s.", "VASP, r²SCAN relaxation, 3 runs (8 atoms, 3 steps): from 2.5 min (3×3×3 k-mesh) to 6.6 min (5×5×5 k-mesh) on 16 vCPUs (AMD EPYC), summing to 12 min.", "VASP, r²SCAN single point with band energies (8 atoms, 48 k-points, bands at 114 k-points): 3.1 min on 16 vCPUs (AMD EPYC).", "Together these used 4.3 vCPU-hours."]}}